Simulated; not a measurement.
{"fragment": "COH", "formula": "CHO", "face": "Ru(0001)", "about": "Part of a network of reactions for the thermal atomic layer deposition of Ru on itself. The slab was cut from the crystal at rev-vdW-DF2's lattice (a = 2.711, c = 4.276 Å), and is 6.4 Å thick, with its lowest 50% of atoms held. In rev-vdW-DF2's tests of this slab with Cl, CO and an adatom, a finer k-mesh than the energies' moved an energy of adsorption by up to 0.01 eV (0.5%), a wider cell (where the site was the same) by 0.01 eV (0.6%), and more held layers by 0.07 eV (3.3%), where the percentages are of those energies' mean size.", "method": "Plane-wave PAW DFT. rev-vdW-DF2 made the structures and vibrations, from starts that learned potentials proposed, and r²SCAN+rVV10, optB88-vdW and RPBE are single points on those structures. optB88-vdW is close kin to rev-vdW-DF2, so their agreement shows little, and RPBE has no dispersion, so it binds large fragments too weakly. A star marks what is adsorbed. Each fragment is alone in its cell on a clean face, where a film that grows is crowded and rough. Energies are electronic, with no zero-point energy unless they say so. The slab is Ru64, with its lowest 32 atoms held, in a cell of 1.02 nm² by 22.5 Å, with a dipole correction. Its k-mesh is 2×2 shifted for structures and 3×3 shifted for energies, which are extrapolated from a Gaussian smearing of 0.2 eV. Each energy had a search for lower electronic states. rev-vdW-DF2's also tested for a magnet, and the other methods have spin only where it found one. Free molecules and solids were relaxed in rev-vdW-DF2 too, in cells and meshes of their own, and each method has one cutoff for them and the slab. Atoms count as bonded within 1.22 times the sum of their covalent radii plus 0.1 Å, and hollows of different stacking aren't told apart. Wavenumbers are with the slab held still, so by the reduced mass the stretch of a bond to one of its atoms is too low, by up to about half where that atom is much the lighter.", "search": "The learned potential PET-MAD relaxed 40 starts, which were made by docking it at random sites. It then tried 16 changes to the lowest. Another learned potential relaxed 48 more starts. DFT relaxed 2 of the proposed structures.", "known_errors": ["Against 9 binding energies of H, O and small molecules on Ru, Rh and Ir, derived from measurements, the mean absolute error was 0.33 eV (29% of the mean size) in rev-vdW-DF2, 0.49 (43%) in r²SCAN+rVV10, 0.33 (29%) in optB88-vdW and 0.29 (25%) in RPBE. In rev-vdW-DF2, all of them were too strong. RPBE's error is mostly that of NH₃ and two alkanes, which it binds too weakly or not at all. In rev-vdW-DF2, 7 differences between them of over 0.2 eV (0.61 on average) were 25% off, and 100% had the right sign. So rev-vdW-DF2 missed our pass mark (0.2 eV and 25%, with differences under 50% off and 85% right in sign). Trends between faces are barely tested. No measured case had a halogen, a precursor or a large ligand, or was on Mo or a compound.", "A random 75 early fragments were searched again, about three times as hard and from another seed. In rev-vdW-DF2 that found a state over 0.1 eV lower (3% of a mean formation energy) in 6 of them, by at most 0.8 eV. The larger ones among them had had about 50 to 65 starts on PET-MAD, where later ones have 112."], "formation_energy_eV": {"reaction": "CH4(g) + H2O(g) → COH* + 2.5 H2(g)", "rev-vdW-DF2": 0.85, "r²SCAN+rVV10": 0.95, "optB88-vdW": 0.88, "RPBE": 1.48, "range": "0.63 eV, 61% of their mean size (0.10 eV without RPBE)", "signs": "agree"}, "in_rev-vdW-DF2": {"bonded": "C to 3 Ru", "bonds_to_the_slab_Å": {"C1–Ru(s)": [2.02, 2.02, 2.06]}, "own_bonds_Å": {"C1–O2": 1.35, "O2–H3": 0.98}, "bader_charge_e": -0.39, "bader_charges_e": {"C1": 0.11, "O2": -1.07, "H3": 0.57}, "work_function_eV": {"clean": 5.3, "with_it": 5.05}, "d_band_centre_of_the_bonded_atoms_when_clean_eV": -1.46, "largest_move_of_a_slab_atom_Å": 0.11, "wavenumbers_cm-1": "81 142 158 367 395 455 1094 1200 3542", "poses_and_their_eV_above_it_on_the_structures_mesh": [["C to 3 Ru", 0.0], ["C to 3 Ru", 0.28]], "structure_Å": "C1 0.00 0.00 1.28; O2 -0.08 0.01 2.63; H3 0.39 -0.76 3.00; Ru(s) 1.38 -0.83 0.07; Ru(s) -0.03 1.62 0.08; Ru(s) -1.44 -0.83 0.07"}, "run_times": ["a search for a fragment's poses with the learned potential PET-MAD (67 atoms): 118 s on 16 vCPUs (AMD EPYC).", "relaxations with a learned potential, and not DFT (67 atoms): 8 s on one shared H100.", "rev-vdW-DF2 relaxation of a slab, 3 runs (64 to 67 atoms): 29 to 66 s each on 16 vCPUs (AMD EPYC).", "rev-vdW-DF2 single point on a slab, with a search for lower electronic states, 3 runs (64 to 67 atoms): 16 to 310 s each on 16 vCPUs (AMD EPYC).", "r²SCAN+rVV10 single point on a slab, with a search for lower electronic states, 2 runs (64 to 67 atoms): 113 to 130 s each on 16 vCPUs (AMD EPYC).", "optB88-vdW single point on a slab, with a search for lower electronic states, 2 runs (64 to 67 atoms): 32 to 52 s each on 16 vCPUs (AMD EPYC).", "RPBE single point on a slab, with a search for lower electronic states, 2 runs (64 to 67 atoms): 24 to 42 s each on 16 vCPUs (AMD EPYC).", "rev-vdW-DF2 force constants of an adsorbate by finite differences in the DFT code (67 atoms): 187 s on 16 vCPUs (AMD EPYC)."]}